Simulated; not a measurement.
{"formula": "Fe3RhN", "space_group": "Pm-3m", "property": "surface energy and work function", "of": {"face": "(1 0 0)", "terminations": ["FeRh, with Fe2N at 1.92 Å beneath it as cut", "Fe2N, with FeRh at 1.92 Å beneath it as cut"]}, "method": {"name": "r²SCAN on a slab", "program": "dft", "known_error": "In our r²SCAN tests on four faces of Fe and Ni, work functions were 0.25 to 1.0 eV too low, and Fe's mean surface energy matched measurement; other magnets' are untested."}, "notes": ["The slab was started in the crystal's magnetic order, and no other was tried at the face.", "The surface stress is rough: in our test on one face of a metal, it went from 0.8 to 1.9 N/m with the mesh and the thickness.", "The moments are sizes, for each element's outermost atoms, however deep those lie. Each is within a sphere whose radius is about 0.4 of its atom's shortest bond, so a change in that bond at the face changes the value by that alone.", "The cut breaks 27.2 Fe–Fe (2.71 Å), 27.2 Fe–Rh (2.71 Å) and 6.8 Fe–N (1.92 Å) bonds per nm², for the two new faces together.", "The slab's two sides differ, so its energy and stress are their means, and any pair of numbers is in the order of the terminations.", "The slab is bare and stoichiometric. A learned potential (PET-OMat) chose its cut and starting positions, from which r²SCAN relaxed it, with its middle held. A reconstruction may have been missed, and no other thickness was tried.", "The remaining notes are on the crystal's structure and ground state.", "r²SCAN can give a metal moments that are too large, or that the real one lacks, and can choose the wrong order."], "caution": "The crystal's structure or ground state is in some doubt; see the notes after the results.", "values": {"mean_surface_energy_J_per_m2": 1.85, "work_function_eV": [4.49, 4.14], "mean_tensile_surface_stress_averaged_over_directions_N_per_m": 2.1, "outer_atoms_move_out_from_slab_middle_A": [{"Fe": 0.12, "Rh": -0.17}, {"Fe": -0.13, "N": 0.13}], "moment_within_spheres_of_topmost_atoms_μB": [{"Fe": 3.26, "Rh": 1.02}, {"Fe": 2.89, "Rh": 1.09}], "their_moment_within_spheres_in_the_crystal_μB": [{"Fe": 2.74, "Rh": 1.01}, {"Fe": 2.74, "Rh": 1.01}]}, "structure": {"cell": {"a": 3.837}, "sites": [["Fe", "3c", 0, 0.5, 0.5], ["Rh", "1a", 0, 0, 0], ["N", "1b", 0.5, 0.5, 0.5]], "relaxed_in": "r²SCAN", "starting_structure": "a calculated one from the Materials Project", "slab": {"atoms": 15, "thickness_A": 11.5, "surface_cell": {"a": 3.84, "b": 3.84, "gamma": 90.0}}}, "ground_state": {"method": "r²SCAN", "program": "dft", "energy_above_hull_meV_per_atom": 42, "magnetic_order": "ferromagnetic"}, "notes_on_the_results": {"notes": ["The remaining notes are on the crystal's structure and ground state.", "The ground state leaves out spin–orbit coupling, which is strong on Rh, and can change or remove the moments, and with them the order and any gap."]}, "run_times": {"this_property": ["The learned potential PET-OMat, first guess at the structure, which DFT may not use (5 atoms): 12 s on 4 vCPUs (AMD EPYC).", "The learned potential PET-OMat, screening and relaxations of candidate slabs, 3 runs (at most 96 atoms): from 28 s (1 face) to 1.9 min (7 faces) on 16 vCPUs (AMD EPYC), summing to 3.0 min.", "r²SCAN relaxation in a fixed cell, 6 runs (spin-polarised, cell with vacuum): from 29 s (15 atoms, 100 k-points, 5 steps) to 4.5 min (50 atoms, 28 k-points, 8 steps) on 16 vCPUs (AMD EPYC), summing to 12 min.", "r²SCAN single point, 9 runs (spin-polarised): from 22 s (15 atoms, 225 k-points, cell with vacuum) to 3.1 min (50 atoms, 60 k-points, cell with vacuum) on 16 vCPUs (AMD EPYC), summing to 12 min.", "r²SCAN single point, 3 runs (5 atoms, spin-polarised): from 31 s (3,825 k-points) to 84 s (3,600 k-points) on 4 vCPUs (AMD EPYC), summing to 2.4 min.", "Together these used 7.4 vCPU-hours.", "These runs were for 6 cuts of its faces together."]}}